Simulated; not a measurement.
{"material": "amorphous Ge₂Sc₂O₇ on 4H-SiC", "family": "amorphous insulators on GaN and silicon carbide", "design": {"channel": "4H-SiC", "host": "Ge", "guest": "Sc", "share": 0.5, "nitrogen": 0}, "what": "one periodic stack of amorphous Ge₂Sc₂O₇ and 4H-SiC(0001), with two interfaces", "formula": "Sc18C120Ge18H24O75Si120", "method": "Quenched from the melt with the learned potential PET-MAD, and partly relaxed in r²SCAN with the channel's inner planes held. The barriers use this stack's line-up, HSE06 edges for the channel, and dielectric-dependent PBE0 edges for the vibrating glass. The channel is two mirrored halves, whose backs are capped with hydrogen and face each other across a gap.", "check_against_measurements": {"summary": "Barriers for holes were compared with 18 photoemission values from three groups, mostly of simple oxides on GaN. A change of insulator within one group's values was 0.63 eV off, against 1.03 eV for predicting no change, but among the metal oxides alone it was hardly better than predicting no change. Barriers for electrons failed the same check (1.6 eV off, no better than no change), and oxynitrides, the interface's own dipole and the other properties are unchecked.", "properties": {"barrier for holes": {"bar": "missed, with an error in a change of 0.63 eV, where 0.5 was allowed and predicting no change gives 1.03", "least_change_taken_as_resolved": "0.65 eV"}}, "failed": {"barrier for electrons": "an error in a change of 1.63 eV, against a bar of 0.50 and 1.60 for predicting no change"}}, "known_limit": "Against 12 measured cases on GaN and SiC, ten of this method's conduction edges were within about 0.8 eV, as often high as low. MgO's was about 3 eV too low, and that of an oxide of Al and Ti 1.5 eV too high. So a change in the barrier for electrons between insulators was no better than predicting none.", "caveats": ["By our own rule, a cell is partly crystallised if its cations' strongest Bragg peak is over half a perfect crystal's. Glassy ones have 0.15 to 0.4 of it, and some lie between.", "The hybrid's gaps of these glasses can miss those of real films by about 2 eV either way. Silica's is 9.9 eV against a measured 8.9 (Afanas'ev and Stesmans, 2000), and MgO's barriers on GaN are 2.3 eV for holes and 0.1 for electrons, against a measured 1.2 and 2.8 (Supardan and colleagues, 2019)."], "quench_ps": 13.8, "partly_crystallised": false, "strongest_bragg_peak_of_the_cations": 0.304, "barriers_ev": {"electrons": 1.171, "holes": 1.683}, "r2scan_gap_at_one_k_point_ev": 0.008, "largest_force_left_ev_angstrom": 0.156, "structure_from_learned_potential": {"lattice_angstrom": [[9.228, 5.328, 0.0], [-9.228, 5.328, 0.0], [0.0, 0.0, 45.247]], "sites_fractional": [["Si", 0.0016, 0.5039, 0.6046], ["Si", 0.1711, 0.8365, 0.607], ["Si", 0.9984, 0.0031, 0.6062], ["Si", 0.1659, 0.3349, 0.6038], ["Si", 0.3325, 0.667, 0.6056], ["Si", 0.3295, 0.1676, 0.6061], ["Si", 0.4959, 0.5041, 0.6072], ["Si", 0.6668, 0.8346, 0.6066], ["Si", 0.501, 0.0042, 0.6065], ["Si", 0.6694, 0.3371, 0.6064], ["Si", 0.8308, 0.6639, 0.607], ["Si", 0.8317, 0.1664, 0.6064], ["C", 0.1683, 0.6697, 0.5916], ["C", 0.3334, 0.0032, 0.5917], ["C", 0.1651, 0.1677, 0.5911], ["C", 0.3321, 0.502, 0.5908], ["C", 0.4991, 0.8348, 0.5926], ["C", 0.4992, 0.336, 0.5936], ["C", 0.6656, 0.6664, 0.5926], ["C", 0.8326, 0.0006, 0.5913], ["C", 0.6668, 0.1695, 0.592], ["C", 0.834, 0.5015, 0.5911], ["C", 0.0001, 0.834, 0.5937], ["C", 0.999, 0.335, 0.5918], ["Si", 0.1671, 0.6675, 0.5501], ["Si", 0.3333, 0.0006, 0.5504], ["Si", 0.1662, 0.1664, 0.5499], ["Si", 0.3335, 0.5006, 0.5498], ["Si", 0.4999, 0.8337, 0.5507], ["Si", 0.5, 0.3339, 0.551], ["Si", 0.6665, 0.6664, 0.5508], ["Si", 0.8331, 0.9999, 0.5503], ["Si", 0.6666, 0.1671, 0.5505], ["Si", 0.8332, 0.5001, 0.55], ["Si", 0.9998, 0.8333, 0.5511], ["Si", 0.9994, 0.3333, 0.5501], ["C", 0.1667, 0.5, 0.5362], ["C", 0.3333, 0.8333, 0.5362], ["C", 0.1667, 1.0, 0.5362], ["C", 0.3333, 0.3333, 0.5362], ["C", 0.5, 0.6667, 0.5362], ["C", 0.5, 0.1667, 0.5362], ["C", 0.6667, 0.5, 0.5362], ["C", 0.8333, 0.8333, 0.5362], ["C", 0.6667, 1.0, 0.5362], ["C", 0.8333, 0.3333, 0.5362], ["C", 0.0, 0.6667, 0.5362], ["C", 0.0, 0.1667, 0.5362], ["Si", 0.1667, 0.5, 0.4944], ["Si", 0.3333, 0.8333, 0.4944], ["Si", 0.1667, 1.0, 0.4944], ["Si", 0.3333, 0.3333, 0.4944], ["Si", 0.5, 0.6667, 0.4944], ["Si", 0.5, 0.1667, 0.4944], ["Si", 0.6667, 0.5, 0.4944], ["Si", 0.8333, 0.8333, 0.4944], ["Si", 0.6667, 1.0, 0.4944], ["Si", 0.8333, 0.3333, 0.4944], ["Si", 0.0, 0.6667, 0.4944], ["Si", 0.0, 0.1667, 0.4944], ["C", 0.1667, 0.6667, 0.4804], ["C", 0.3333, 0.0, 0.4804], ["C", 0.1667, 0.1667, 0.4804], ["C", 0.3333, 0.5, 0.4804], ["C", 0.5, 0.8333, 0.4804], ["C", 0.5, 0.3333, 0.4804], ["C", 0.6667, 0.6667, 0.4804], ["C", 0.8333, 0.0, 0.4804], ["C", 0.6667, 0.1667, 0.4804], ["C", 0.8333, 0.5, 0.4804], ["C", 0.0, 0.8333, 0.4804], ["C", 0.0, 0.3333, 0.4804], ["Si", 0.1667, 0.6667, 0.4387], ["Si", 0.3333, 0.0, 0.4387], ["Si", 0.1667, 0.1667, 0.4387], ["Si", 0.3333, 0.5, 0.4387], ["Si", 0.5, 0.8333, 0.4387], ["Si", 0.5, 0.3333, 0.4387], ["Si", 0.6667, 0.6667, 0.4387], ["Si", 0.8333, 0.0, 0.4387], ["Si", 0.6667, 0.1667, 0.4387], ["Si", 0.8333, 0.5, 0.4387], ["Si", 0.0, 0.8333, 0.4387], ["Si", 0.0, 0.3333, 0.4387], ["C", 1.0, 0.5, 0.4249], ["C", 0.1667, 0.8333, 0.4249], ["C", 0.0, 0.0, 0.4249], ["C", 0.1667, 0.3333, 0.4249], ["C", 0.3333, 0.6667, 0.4249], ["C", 0.3333, 0.1667, 0.4249], ["C", 0.5, 0.5, 0.4249], ["C", 0.6667, 0.8333, 0.4249], ["C", 0.5, 1.0, 0.4249], ["C", 0.6667, 0.3333, 0.4249], ["C", 0.8333, 0.6667, 0.4249], ["C", 0.8333, 0.1667, 0.4249], ["Si", 1.0, 0.5, 0.3831], ["Si", 0.1667, 0.8333, 0.3831], ["Si", 0.0, 0.0, 0.3831], ["Si", 0.1667, 0.3333, 0.3831], ["Si", 0.3333, 0.6667, 0.3831], ["Si", 0.3333, 0.1667, 0.3831], ["Si", 0.5, 0.5, 0.3831], ["Si", 0.6667, 0.8333, 0.3831], ["Si", 0.5, 1.0, 0.3831], ["Si", 0.6667, 0.3333, 0.3831], ["Si", 0.8333, 0.6667, 0.3831], ["Si", 0.8333, 0.1667, 0.3831], ["C", 0.1667, 0.6667, 0.3691], ["C", 0.3333, 0.0, 0.3691], ["C", 0.1667, 0.1667, 0.3691], ["C", 0.3333, 0.5, 0.3691], ["C", 0.5, 0.8333, 0.3691], ["C", 0.5, 0.3333, 0.3691], ["C", 0.6667, 0.6667, 0.3691], ["C", 0.8333, 0.0, 0.3691], ["C", 0.6667, 0.1667, 0.3691], ["C", 0.8333, 0.5, 0.3691], ["C", 0.0, 0.8333, 0.3691], ["C", 0.0, 0.3333, 0.3691], ["H", 0.1667, 0.6667, 0.3455], ["H", 0.3333, 0.0, 0.3455], ["H", 0.1667, 0.1667, 0.3455], ["H", 0.3333, 0.5, 0.3455], ["H", 0.5, 0.8333, 0.3455], ["H", 0.5, 0.3333, 0.3455], ["H", 0.6667, 0.6667, 0.3455], ["H", 0.8333, 0.0, 0.3455], ["H", 0.6667, 0.1667, 0.3455], ["H", 0.8333, 0.5, 0.3455], ["H", 0.0, 0.8333, 0.3455], ["H", 0.0, 0.3333, 0.3455], ["Si", 0.0038, 0.5023, 0.0011], ["Si", 0.1685, 0.8347, 0.0011], ["Si", 0.0037, 0.0022, 0.0003], ["Si", 0.1619, 0.3314, 0.9982], ["Si", 0.3373, 0.6657, 0.0013], ["Si", 0.3398, 0.1733, 0.9968], ["Si", 0.5037, 0.4993, 0.9981], ["Si", 0.673, 0.834, 0.9986], ["Si", 0.5019, 0.9994, 0.999], ["Si", 0.6652, 0.3332, 0.9998], ["Si", 0.8349, 0.6675, 0.0006], ["Si", 0.8345, 0.1699, 0.0013], ["C", 0.1693, 0.6677, 0.0148], ["C", 0.3352, 0.0025, 0.0129], ["C", 0.1696, 0.1692, 0.0126], ["C", 0.333, 0.4966, 0.0129], ["C", 0.5048, 0.8332, 0.0133], ["C", 0.502, 0.3349, 0.0144], ["C", 0.6683, 0.6674, 0.014], ["C", 0.8357, 0.0024, 0.0139], ["C", 0.6669, 0.1669, 0.0144], ["C", 0.836, 0.5009, 0.0133], ["C", 0.002, 0.8346, 0.0146], ["C", 0.0011, 0.3359, 0.0146], ["Si", 0.1669, 0.6667, 0.0561], ["Si", 0.334, 0.0014, 0.0548], ["Si", 0.1679, 0.1676, 0.0547], ["Si", 0.3333, 0.4986, 0.0549], ["Si", 0.5015, 0.8335, 0.0552], ["Si", 0.4999, 0.3333, 0.0552], ["Si", 0.6665, 0.6666, 0.0553], ["Si", 0.8334, 0.0001, 0.0555], ["Si", 0.6661, 0.1665, 0.0555], ["Si", 0.8335, 0.5, 0.0554], ["Si", 0.0004, 0.8338, 0.0558], ["Si", 0.0005, 0.3339, 0.0559], ["C", 0.1667, 0.5, 0.0694], ["C", 0.3333, 0.8333, 0.0694], ["C", 0.1667, 1.0, 0.0694], ["C", 0.3333, 0.3333, 0.0694], ["C", 0.5, 0.6667, 0.0694], ["C", 0.5, 0.1667, 0.0694], ["C", 0.6667, 0.5, 0.0694], ["C", 0.8333, 0.8333, 0.0694], ["C", 0.6667, 1.0, 0.0694], ["C", 0.8333, 0.3333, 0.0694], ["C", 0.0, 0.6667, 0.0694], ["C", 0.0, 0.1667, 0.0694], ["Si", 0.1667, 0.5, 0.1113], ["Si", 0.3333, 0.8333, 0.1113], ["Si", 0.1667, 1.0, 0.1113], ["Si", 0.3333, 0.3333, 0.1113], ["Si", 0.5, 0.6667, 0.1113], ["Si", 0.5, 0.1667, 0.1113], ["Si", 0.6667, 0.5, 0.1113], ["Si", 0.8333, 0.8333, 0.1113], ["Si", 0.6667, 1.0, 0.1113], ["Si", 0.8333, 0.3333, 0.1113], ["Si", 0.0, 0.6667, 0.1113], ["Si", 0.0, 0.1667, 0.1113], ["C", 0.1667, 0.6667, 0.1252], ["C", 0.3333, 0.0, 0.1252], ["C", 0.1667, 0.1667, 0.1252], ["C", 0.3333, 0.5, 0.1252], ["C", 0.5, 0.8333, 0.1252], ["C", 0.5, 0.3333, 0.1252], ["C", 0.6667, 0.6667, 0.1252], ["C", 0.8333, 0.0, 0.1252], ["C", 0.6667, 0.1667, 0.1252], ["C", 0.8333, 0.5, 0.1252], ["C", 0.0, 0.8333, 0.1252], ["C", 0.0, 0.3333, 0.1252], ["Si", 0.1667, 0.6667, 0.167], ["Si", 0.3333, 0.0, 0.167], ["Si", 0.1667, 0.1667, 0.167], ["Si", 0.3333, 0.5, 0.167], ["Si", 0.5, 0.8333, 0.167], ["Si", 0.5, 0.3333, 0.167], ["Si", 0.6667, 0.6667, 0.167], ["Si", 0.8333, 0.0, 0.167], ["Si", 0.6667, 0.1667, 0.167], ["Si", 0.8333, 0.5, 0.167], ["Si", 0.0, 0.8333, 0.167], ["Si", 0.0, 0.3333, 0.167], ["C", 1.0, 0.5, 0.1807], ["C", 0.1667, 0.8333, 0.1807], ["C", 0.0, 0.0, 0.1807], ["C", 0.1667, 0.3333, 0.1807], ["C", 0.3333, 0.6667, 0.1807], ["C", 0.3333, 0.1667, 0.1807], ["C", 0.5, 0.5, 0.1807], ["C", 0.6667, 0.8333, 0.1807], ["C", 0.5, 1.0, 0.1807], ["C", 0.6667, 0.3333, 0.1807], ["C", 0.8333, 0.6667, 0.1807], ["C", 0.8333, 0.1667, 0.1807], ["Si", 1.0, 0.5, 0.2226], ["Si", 0.1667, 0.8333, 0.2226], ["Si", 0.0, 0.0, 0.2226], ["Si", 0.1667, 0.3333, 0.2226], ["Si", 0.3333, 0.6667, 0.2226], ["Si", 0.3333, 0.1667, 0.2226], ["Si", 0.5, 0.5, 0.2226], ["Si", 0.6667, 0.8333, 0.2226], ["Si", 0.5, 1.0, 0.2226], ["Si", 0.6667, 0.3333, 0.2226], ["Si", 0.8333, 0.6667, 0.2226], ["Si", 0.8333, 0.1667, 0.2226], ["C", 0.1667, 0.6667, 0.2365], ["C", 0.3333, 0.0, 0.2365], ["C", 0.1667, 0.1667, 0.2365], ["C", 0.3333, 0.5, 0.2365], ["C", 0.5, 0.8333, 0.2365], ["C", 0.5, 0.3333, 0.2365], ["C", 0.6667, 0.6667, 0.2365], ["C", 0.8333, 0.0, 0.2365], ["C", 0.6667, 0.1667, 0.2365], ["C", 0.8333, 0.5, 0.2365], ["C", 0.0, 0.8333, 0.2365], ["C", 0.0, 0.3333, 0.2365], ["H", 0.1667, 0.6667, 0.2602], ["H", 0.3333, 0.0, 0.2602], ["H", 0.1667, 0.1667, 0.2602], ["H", 0.3333, 0.5, 0.2602], ["H", 0.5, 0.8333, 0.2602], ["H", 0.5, 0.3333, 0.2602], ["H", 0.6667, 0.6667, 0.2602], ["H", 0.8333, 0.0, 0.2602], ["H", 0.6667, 0.1667, 0.2602], ["H", 0.8333, 0.5, 0.2602], ["H", 0.0, 0.8333, 0.2602], ["H", 0.0, 0.3333, 0.2602], ["O", 0.0125, 0.8492, 0.7376], ["Sc", 0.9808, 0.0344, 0.7299], ["O", 0.0017, 0.0204, 0.6422], ["Sc", 0.3618, 0.0331, 0.6673], ["O", 0.6178, 0.1121, 0.7932], ["Ge", 0.3122, 0.4899, 0.6621], ["O", 0.739, 0.7817, 0.8602], ["O", 0.1728, 0.4939, 0.6867], ["O", 0.9006, 0.8376, 0.9119], ["O", 0.8395, 0.2831, 0.9164], ["O", 0.2528, 0.7233, 0.8188], ["O", 0.5426, 0.9644, 0.7484], ["Sc", 0.0103, 0.3542, 0.7145], ["O", 0.1036, 0.2276, 0.8659], ["O", 0.31, 0.1592, 0.6424], ["O", 0.2417, 0.7253, 0.9129], ["Sc", 0.9377, 0.7658, 0.8763], ["Sc", 0.1949, 0.6983, 0.6755], ["O", 0.039, 0.123, 0.8064], ["O", 0.3567, 0.1441, 0.7568], ["O", 0.3284, 0.6649, 0.9653], ["O", 0.516, 0.194, 0.6989], ["O", 0.9966, 0.9898, 0.9645], ["O", 0.3537, 0.3832, 0.9032], ["O", 0.9827, 0.1626, 0.6951], ["Sc", 0.3325, 0.5668, 0.7361], ["O", 0.6594, 0.5144, 0.8918], ["O", 0.3496, 0.9937, 0.817], ["Ge", 0.854, 0.6237, 0.8062], ["O", 0.1385, 0.7687, 0.8649], ["O", 0.4733, 0.5126, 0.6428], ["O", 0.3175, 0.6478, 0.6424], ["O", 0.8678, 0.8746, 0.696], ["O", 0.8157, 0.0055, 0.7556], ["Ge", 0.7239, 0.9102, 0.8334], ["O", 0.7752, 0.2373, 0.7353], ["O", 0.9517, 0.5664, 0.8929], ["O", 0.1275, 0.3216, 0.9626], ["Sc", 0.8167, 0.9958, 0.6659], ["O", 0.874, 0.2425, 0.7886], ["Ge", 0.8965, 0.7345, 0.7087], ["Sc", 0.7556, 0.3777, 0.8848], ["O", 0.8248, 0.6408, 0.6429], ["O", 0.085, 0.251, 0.7489], ["O", 0.1186, 0.5154, 0.7427], ["O", 0.0056, 0.5197, 0.641], ["Sc", 0.4806, 0.3536, 0.9314], ["O", 0.5114, 0.0, 0.9638], ["Sc", 0.3567, 0.5998, 0.8211], ["Sc", 0.2317, 0.9455, 0.7367], ["Sc", 0.6347, 0.6147, 0.7531], ["O", 0.0393, 0.7659, 0.8034], ["O", 0.6634, 0.3321, 0.9643], ["Sc", 0.3922, 0.2792, 0.7221], ["O", 0.5907, 0.7416, 0.7301], ["O", 0.2289, 0.5411, 0.8647], ["O", 0.3544, 0.1927, 0.9617], ["Ge", 0.7611, 0.3084, 0.809], ["O", 0.6563, 0.0193, 0.6937], ["O", 0.8396, 0.1898, 0.9652], ["O", 0.3194, 0.2368, 0.8257], ["O", 0.6336, 0.3642, 0.8008], ["Ge", 0.5436, 0.8646, 0.7171], ["O", 0.0261, 0.5105, 0.9626], ["O", 0.5731, 0.2453, 0.9085], ["O", 0.3761, 0.6616, 0.7758], ["O", 0.3257, 0.3761, 0.69], ["O", 0.4765, 0.5294, 0.8411], ["Ge", 0.6346, 0.5871, 0.8594], ["O", 0.1616, 0.8146, 0.9649], ["Ge", 0.6811, 0.2009, 0.7009], ["O", 0.8324, 0.1601, 0.6416], ["O", 0.9066, 0.4948, 0.7962], ["Ge", 0.1446, 0.1374, 0.8377], ["Ge", 0.1305, 0.6137, 0.8841], ["O", 0.1594, 0.4393, 0.8026], ["Sc", 0.1323, 0.6166, 0.7809], ["O", 0.1755, 0.3384, 0.6402], ["Ge", 0.9864, 0.3316, 0.9413], ["Ge", 0.727, 0.1007, 0.7634], ["Sc", 0.4304, 0.8786, 0.7905], ["Ge", 0.1928, 0.6843, 0.9489], ["O", 0.8035, 0.5927, 0.8442], ["O", 0.3823, 0.7268, 0.7025], ["O", 0.2716, 0.8842, 0.6982], ["Sc", 0.1545, 0.1758, 0.6706], ["O", 0.7733, 0.2945, 0.8468], ["O", 0.6888, 0.3544, 0.6425], ["O", 0.5115, 0.4993, 0.963], ["O", 0.539, 0.8138, 0.8221], ["O", 0.498, 0.0139, 0.6421], ["O", 0.434, 0.4488, 0.7477], ["Ge", 0.1846, 0.8501, 0.8293], ["Sc", 0.4332, 0.1952, 0.7981], ["O", 0.195, 0.8408, 0.6427], ["O", 0.6728, 0.8378, 0.6418], ["Ge", 0.8534, 0.8332, 0.9478], ["O", 0.8347, 0.3609, 0.6878], ["O", 0.2541, 0.8186, 0.7643], ["Sc", 0.6449, 0.1699, 0.9393], ["O", 0.7483, 0.682, 0.79], ["O", 0.2061, 0.1009, 0.7065], ["O", 0.9734, 0.6446, 0.6878], ["O", 0.0909, 0.9556, 0.8481], ["Ge", 0.8497, 0.4994, 0.6602], ["O", 0.1136, 0.4302, 0.9118], ["Ge", 0.2149, 0.386, 0.8861], ["O", 0.6989, 0.8378, 0.9624], ["O", 0.8422, 0.678, 0.9646], ["O", 0.7468, 0.5825, 0.7229], ["Ge", 0.0563, 0.2715, 0.7864]]}, "structure_after_r2scan": {"lattice_angstrom": [[9.228, 5.328, 0.0], [-9.228, 5.328, 0.0], [0.0, 0.0, 45.247]], "sites_fractional": [["Si", 0.0005, 0.5022, 0.6046], ["Si", 0.17, 0.8346, 0.6071], ["Si", 0.9985, 0.002, 0.6063], ["Si", 0.1659, 0.3335, 0.604], ["Si", 0.3311, 0.6648, 0.6057], ["Si", 0.3293, 0.1661, 0.6062], ["Si", 0.4949, 0.5028, 0.6077], ["Si", 0.666, 0.8331, 0.6066], ["Si", 0.5, 0.0036, 0.6072], ["Si", 0.6687, 0.3359, 0.6065], ["Si", 0.8301, 0.6623, 0.6072], ["Si", 0.8316, 0.1654, 0.6068], ["C", 0.1665, 0.6675, 0.5915], ["C", 0.3318, 0.0008, 0.5917], ["C", 0.1641, 0.1657, 0.591], ["C", 0.331, 0.5, 0.5907], ["C", 0.4973, 0.8331, 0.5928], ["C", 0.4982, 0.3342, 0.5936], ["C", 0.6641, 0.664, 0.5926], ["C", 0.8311, 0.9982, 0.5912], ["C", 0.6654, 0.1672, 0.5921], ["C", 0.8325, 0.4993, 0.5909], ["C", 0.9983, 0.8318, 0.5937], ["C", 0.9978, 0.3329, 0.5919], ["Si", 0.1674, 0.6675, 0.5501], ["Si", 0.3336, 0.0005, 0.5504], ["Si", 0.1665, 0.1665, 0.5499], ["Si", 0.3338, 0.5007, 0.5498], ["Si", 0.4999, 0.8338, 0.5508], ["Si", 0.5002, 0.3341, 0.5511], ["Si", 0.6666, 0.6664, 0.5508], ["Si", 0.8334, 0.0002, 0.5503], ["Si", 0.6669, 0.1672, 0.5506], ["Si", 0.8334, 0.5003, 0.55], ["Si", 0.0, 0.8333, 0.5511], ["Si", 0.9996, 0.3333, 0.5502], ["C", 0.1667, 0.5, 0.5362], ["C", 0.3333, 0.8333, 0.5362], ["C", 0.1667, 1.0, 0.5362], ["C", 0.3333, 0.3333, 0.5362], ["C", 0.5, 0.6667, 0.5362], ["C", 0.5, 0.1667, 0.5362], ["C", 0.6667, 0.5, 0.5362], ["C", 0.8333, 0.8333, 0.5362], ["C", 0.6667, 1.0, 0.5362], ["C", 0.8333, 0.3333, 0.5362], ["C", 0.0, 0.6667, 0.5362], ["C", 0.0, 0.1667, 0.5362], ["Si", 0.1667, 0.5, 0.4944], ["Si", 0.3333, 0.8333, 0.4944], ["Si", 0.1667, 1.0, 0.4944], ["Si", 0.3333, 0.3333, 0.4944], ["Si", 0.5, 0.6667, 0.4944], ["Si", 0.5, 0.1667, 0.4944], ["Si", 0.6667, 0.5, 0.4944], ["Si", 0.8333, 0.8333, 0.4944], ["Si", 0.6667, 1.0, 0.4944], ["Si", 0.8333, 0.3333, 0.4944], ["Si", 0.0, 0.6667, 0.4944], ["Si", 0.0, 0.1667, 0.4944], ["C", 0.1667, 0.6667, 0.4804], ["C", 0.3333, 0.0, 0.4804], ["C", 0.1667, 0.1667, 0.4804], ["C", 0.3333, 0.5, 0.4804], ["C", 0.5, 0.8333, 0.4804], ["C", 0.5, 0.3333, 0.4804], ["C", 0.6667, 0.6667, 0.4804], ["C", 0.8333, 0.0, 0.4804], ["C", 0.6667, 0.1667, 0.4804], ["C", 0.8333, 0.5, 0.4804], ["C", 0.0, 0.8333, 0.4804], ["C", 0.0, 0.3333, 0.4804], ["Si", 0.1667, 0.6667, 0.4387], ["Si", 0.3333, 0.0, 0.4387], ["Si", 0.1667, 0.1667, 0.4387], ["Si", 0.3333, 0.5, 0.4387], ["Si", 0.5, 0.8333, 0.4387], ["Si", 0.5, 0.3333, 0.4387], ["Si", 0.6667, 0.6667, 0.4387], ["Si", 0.8333, 0.0, 0.4387], ["Si", 0.6667, 0.1667, 0.4387], ["Si", 0.8333, 0.5, 0.4387], ["Si", 0.0, 0.8333, 0.4387], ["Si", 0.0, 0.3333, 0.4387], ["C", 1.0, 0.5, 0.4249], ["C", 0.1667, 0.8333, 0.4249], ["C", 0.0, 0.0, 0.4249], ["C", 0.1667, 0.3333, 0.4249], ["C", 0.3333, 0.6667, 0.4249], ["C", 0.3333, 0.1667, 0.4249], ["C", 0.5, 0.5, 0.4249], ["C", 0.6667, 0.8333, 0.4249], ["C", 0.5, 1.0, 0.4249], ["C", 0.6667, 0.3333, 0.4249], ["C", 0.8333, 0.6667, 0.4249], ["C", 0.8333, 0.1667, 0.4249], ["Si", 1.0, 0.5, 0.3831], ["Si", 0.1667, 0.8333, 0.3831], ["Si", 0.0, 0.0, 0.3831], ["Si", 0.1667, 0.3333, 0.3831], ["Si", 0.3333, 0.6667, 0.3831], ["Si", 0.3333, 0.1667, 0.3831], ["Si", 0.5, 0.5, 0.3831], ["Si", 0.6667, 0.8333, 0.3831], ["Si", 0.5, 1.0, 0.3831], ["Si", 0.6667, 0.3333, 0.3831], ["Si", 0.8333, 0.6667, 0.3831], ["Si", 0.8333, 0.1667, 0.3831], ["C", 0.1667, 0.6667, 0.3691], ["C", 0.3333, 0.0, 0.3691], ["C", 0.1667, 0.1667, 0.3691], ["C", 0.3333, 0.5, 0.3691], ["C", 0.5, 0.8333, 0.3691], ["C", 0.5, 0.3333, 0.3691], ["C", 0.6667, 0.6667, 0.3691], ["C", 0.8333, 0.0, 0.3691], ["C", 0.6667, 0.1667, 0.3691], ["C", 0.8333, 0.5, 0.3691], ["C", 0.0, 0.8333, 0.3691], ["C", 0.0, 0.3333, 0.3691], ["H", 0.1667, 0.6667, 0.3455], ["H", 0.3333, 0.0, 0.3455], ["H", 0.1667, 0.1667, 0.3455], ["H", 0.3333, 0.5, 0.3455], ["H", 0.5, 0.8333, 0.3455], ["H", 0.5, 0.3333, 0.3455], ["H", 0.6667, 0.6667, 0.3455], ["H", 0.8333, 0.0, 0.3455], ["H", 0.6667, 0.1667, 0.3455], ["H", 0.8333, 0.5, 0.3455], ["H", 0.0, 0.8333, 0.3455], ["H", 0.0, 0.3333, 0.3455], ["Si", 0.0031, 0.5009, 0.0009], ["Si", 0.1676, 0.8336, 0.0007], ["Si", 0.003, 0.001, 0.0001], ["Si", 0.1617, 0.3304, 0.9979], ["Si", 0.3375, 0.6654, 0.001], ["Si", 0.339, 0.172, 0.9967], ["Si", 0.5036, 0.4996, 0.9979], ["Si", 0.6728, 0.8336, 0.9985], ["Si", 0.5016, 0.9986, 0.9989], ["Si", 0.6654, 0.3332, 0.9995], ["Si", 0.8349, 0.6668, 0.0004], ["Si", 0.8343, 0.1689, 0.0013], ["C", 0.1687, 0.6663, 0.0145], ["C", 0.334, 0.0007, 0.0129], ["C", 0.1685, 0.1676, 0.0125], ["C", 0.3322, 0.4954, 0.0127], ["C", 0.5041, 0.8319, 0.0133], ["C", 0.5008, 0.333, 0.0142], ["C", 0.6674, 0.666, 0.0139], ["C", 0.8349, 0.0013, 0.0139], ["C", 0.6658, 0.1657, 0.0143], ["C", 0.8352, 0.4996, 0.0131], ["C", 0.0014, 0.8333, 0.0145], ["C", 0.0004, 0.3346, 0.0146], ["Si", 0.167, 0.6667, 0.0559], ["Si", 0.334, 0.0013, 0.0548], ["Si", 0.168, 0.1675, 0.0547], ["Si", 0.3334, 0.4987, 0.0548], ["Si", 0.5018, 0.8337, 0.0551], ["Si", 0.5001, 0.3336, 0.0552], ["Si", 0.6666, 0.6668, 0.0552], ["Si", 0.8335, 0.0001, 0.0554], ["Si", 0.6663, 0.1668, 0.0555], ["Si", 0.8337, 0.5, 0.0553], ["Si", 0.0006, 0.8339, 0.0557], ["Si", 0.0007, 0.334, 0.0558], ["C", 0.1667, 0.5, 0.0694], ["C", 0.3333, 0.8333, 0.0694], ["C", 0.1667, 1.0, 0.0694], ["C", 0.3333, 0.3333, 0.0694], ["C", 0.5, 0.6667, 0.0694], ["C", 0.5, 0.1667, 0.0694], ["C", 0.6667, 0.5, 0.0694], ["C", 0.8333, 0.8333, 0.0694], ["C", 0.6667, 1.0, 0.0694], ["C", 0.8333, 0.3333, 0.0694], ["C", 0.0, 0.6667, 0.0694], ["C", 0.0, 0.1667, 0.0694], ["Si", 0.1667, 0.5, 0.1113], ["Si", 0.3333, 0.8333, 0.1113], ["Si", 0.1667, 1.0, 0.1113], ["Si", 0.3333, 0.3333, 0.1113], ["Si", 0.5, 0.6667, 0.1113], ["Si", 0.5, 0.1667, 0.1113], ["Si", 0.6667, 0.5, 0.1113], ["Si", 0.8333, 0.8333, 0.1113], ["Si", 0.6667, 1.0, 0.1113], ["Si", 0.8333, 0.3333, 0.1113], ["Si", 0.0, 0.6667, 0.1113], ["Si", 0.0, 0.1667, 0.1113], ["C", 0.1667, 0.6667, 0.1252], ["C", 0.3333, 0.0, 0.1252], ["C", 0.1667, 0.1667, 0.1252], ["C", 0.3333, 0.5, 0.1252], ["C", 0.5, 0.8333, 0.1252], ["C", 0.5, 0.3333, 0.1252], ["C", 0.6667, 0.6667, 0.1252], ["C", 0.8333, 0.0, 0.1252], ["C", 0.6667, 0.1667, 0.1252], ["C", 0.8333, 0.5, 0.1252], ["C", 0.0, 0.8333, 0.1252], ["C", 0.0, 0.3333, 0.1252], ["Si", 0.1667, 0.6667, 0.167], ["Si", 0.3333, 0.0, 0.167], ["Si", 0.1667, 0.1667, 0.167], ["Si", 0.3333, 0.5, 0.167], ["Si", 0.5, 0.8333, 0.167], ["Si", 0.5, 0.3333, 0.167], ["Si", 0.6667, 0.6667, 0.167], ["Si", 0.8333, 0.0, 0.167], ["Si", 0.6667, 0.1667, 0.167], ["Si", 0.8333, 0.5, 0.167], ["Si", 0.0, 0.8333, 0.167], ["Si", 0.0, 0.3333, 0.167], ["C", 1.0, 0.5, 0.1807], ["C", 0.1667, 0.8333, 0.1807], ["C", 0.0, 0.0, 0.1807], ["C", 0.1667, 0.3333, 0.1807], ["C", 0.3333, 0.6667, 0.1807], ["C", 0.3333, 0.1667, 0.1807], ["C", 0.5, 0.5, 0.1807], ["C", 0.6667, 0.8333, 0.1807], ["C", 0.5, 1.0, 0.1807], ["C", 0.6667, 0.3333, 0.1807], ["C", 0.8333, 0.6667, 0.1807], ["C", 0.8333, 0.1667, 0.1807], ["Si", 1.0, 0.5, 0.2226], ["Si", 0.1667, 0.8333, 0.2226], ["Si", 0.0, 0.0, 0.2226], ["Si", 0.1667, 0.3333, 0.2226], ["Si", 0.3333, 0.6667, 0.2226], ["Si", 0.3333, 0.1667, 0.2226], ["Si", 0.5, 0.5, 0.2226], ["Si", 0.6667, 0.8333, 0.2226], ["Si", 0.5, 1.0, 0.2226], ["Si", 0.6667, 0.3333, 0.2226], ["Si", 0.8333, 0.6667, 0.2226], ["Si", 0.8333, 0.1667, 0.2226], ["C", 0.1667, 0.6667, 0.2365], ["C", 0.3333, 0.0, 0.2365], ["C", 0.1667, 0.1667, 0.2365], ["C", 0.3333, 0.5, 0.2365], ["C", 0.5, 0.8333, 0.2365], ["C", 0.5, 0.3333, 0.2365], ["C", 0.6667, 0.6667, 0.2365], ["C", 0.8333, 0.0, 0.2365], ["C", 0.6667, 0.1667, 0.2365], ["C", 0.8333, 0.5, 0.2365], ["C", 0.0, 0.8333, 0.2365], ["C", 0.0, 0.3333, 0.2365], ["H", 0.1667, 0.6667, 0.2602], ["H", 0.3333, 0.0, 0.2602], ["H", 0.1667, 0.1667, 0.2602], ["H", 0.3333, 0.5, 0.2602], ["H", 0.5, 0.8333, 0.2602], ["H", 0.5, 0.3333, 0.2602], ["H", 0.6667, 0.6667, 0.2602], ["H", 0.8333, 0.0, 0.2602], ["H", 0.6667, 0.1667, 0.2602], ["H", 0.8333, 0.5, 0.2602], ["H", 0.0, 0.8333, 0.2602], ["H", 0.0, 0.3333, 0.2602], ["O", 0.0126, 0.8435, 0.7369], ["Sc", 0.9707, 0.0204, 0.731], ["O", 0.9997, 0.0167, 0.6421], ["Sc", 0.3511, 0.0253, 0.6686], ["O", 0.6097, 0.0903, 0.7931], ["Ge", 0.3095, 0.4871, 0.663], ["O", 0.7295, 0.7686, 0.8616], ["O", 0.1594, 0.4816, 0.6854], ["O", 0.898, 0.833, 0.9118], ["O", 0.8364, 0.2773, 0.9162], ["O", 0.2472, 0.7074, 0.8183], ["O", 0.5323, 0.9498, 0.7467], ["Sc", 0.0054, 0.342, 0.7144], ["O", 0.1015, 0.2123, 0.8674], ["O", 0.3089, 0.156, 0.642], ["O", 0.235, 0.7144, 0.9126], ["Sc", 0.9329, 0.7494, 0.8774], ["Sc", 0.1891, 0.6871, 0.675], ["O", 0.0204, 0.1036, 0.8086], ["O", 0.3504, 0.1291, 0.7559], ["O", 0.3286, 0.6643, 0.965], ["O", 0.5158, 0.1857, 0.6985], ["O", 0.9948, 0.9876, 0.9642], ["O", 0.3542, 0.3775, 0.9034], ["O", 0.9821, 0.1509, 0.6957], ["Sc", 0.3332, 0.5529, 0.7364], ["O", 0.6595, 0.5076, 0.8925], ["O", 0.3415, 0.9769, 0.8159], ["Ge", 0.852, 0.6129, 0.8069], ["O", 0.1303, 0.749, 0.8644], ["O", 0.4703, 0.5097, 0.6431], ["O", 0.313, 0.6423, 0.642], ["O", 0.8587, 0.8618, 0.6961], ["O", 0.8031, 0.9858, 0.755], ["Ge", 0.7037, 0.9051, 0.8402], ["O", 0.7706, 0.2212, 0.7347], ["O", 0.9455, 0.554, 0.8929], ["O", 0.1257, 0.318, 0.9624], ["Sc", 0.8157, 0.9879, 0.6663], ["O", 0.8663, 0.2292, 0.7877], ["Ge", 0.8903, 0.7247, 0.7093], ["Sc", 0.7497, 0.3664, 0.8848], ["O", 0.8218, 0.6353, 0.6429], ["O", 0.0778, 0.2292, 0.7502], ["O", 0.1183, 0.4979, 0.7429], ["O", 0.0019, 0.516, 0.6408], ["Sc", 0.4815, 0.3483, 0.9317], ["O", 0.509, 0.9959, 0.9637], ["Sc", 0.3512, 0.5839, 0.8214], ["Sc", 0.2314, 0.9302, 0.7368], ["Sc", 0.6286, 0.6035, 0.7545], ["O", 0.0354, 0.7534, 0.8032], ["O", 0.6607, 0.3292, 0.9639], ["Sc", 0.3933, 0.2676, 0.7218], ["O", 0.5802, 0.7255, 0.7305], ["O", 0.2261, 0.528, 0.8646], ["O", 0.3512, 0.1878, 0.9616], ["Ge", 0.7544, 0.2921, 0.8089], ["O", 0.6521, 0.006, 0.6929], ["O", 0.8378, 0.1874, 0.9651], ["O", 0.3055, 0.2202, 0.8241], ["O", 0.6245, 0.342, 0.7995], ["Ge", 0.5356, 0.8487, 0.716], ["O", 0.0246, 0.5069, 0.9622], ["O", 0.5682, 0.2357, 0.9086], ["O", 0.3748, 0.6447, 0.7764], ["O", 0.3206, 0.3724, 0.6911], ["O", 0.4702, 0.511, 0.8417], ["Ge", 0.6292, 0.5754, 0.8601], ["O", 0.1607, 0.8126, 0.9644], ["Ge", 0.6789, 0.1886, 0.7002], ["O", 0.8303, 0.1541, 0.6419], ["O", 0.9, 0.4806, 0.797], ["Ge", 0.1347, 0.1193, 0.8385], ["Ge", 0.124, 0.5969, 0.8845], ["O", 0.1519, 0.4224, 0.803], ["Sc", 0.1251, 0.597, 0.781], ["O", 0.1767, 0.3353, 0.6402], ["Ge", 0.984, 0.3276, 0.9414], ["Ge", 0.7175, 0.0837, 0.763], ["Sc", 0.4246, 0.8608, 0.7903], ["Ge", 0.1911, 0.6812, 0.9489], ["O", 0.7972, 0.5807, 0.8447], ["O", 0.3796, 0.7055, 0.7001], ["O", 0.2744, 0.8693, 0.6985], ["Sc", 0.1556, 0.1728, 0.6705], ["O", 0.7646, 0.2805, 0.8467], ["O", 0.687, 0.3506, 0.6424], ["O", 0.5098, 0.4961, 0.9629], ["O", 0.5318, 0.7986, 0.8229], ["O", 0.4937, 0.0143, 0.6424], ["O", 0.4315, 0.4344, 0.7479], ["Ge", 0.1792, 0.8338, 0.8293], ["Sc", 0.4228, 0.1779, 0.7976], ["O", 0.1907, 0.836, 0.6428], ["O", 0.6704, 0.8333, 0.6417], ["Ge", 0.8519, 0.8305, 0.9477], ["O", 0.832, 0.3505, 0.6874], ["O", 0.2473, 0.7973, 0.7635], ["Sc", 0.6442, 0.1649, 0.9394], ["O", 0.744, 0.6675, 0.7907], ["O", 0.2197, 0.0894, 0.7024], ["O", 0.9671, 0.6357, 0.6882], ["O", 0.0855, 0.939, 0.8485], ["Ge", 0.8462, 0.493, 0.6606], ["O", 0.109, 0.4209, 0.9111], ["Ge", 0.2126, 0.3745, 0.8863], ["O", 0.6974, 0.8355, 0.9622], ["O", 0.8411, 0.6755, 0.9644], ["O", 0.7434, 0.5738, 0.7244], ["Ge", 0.047, 0.2531, 0.7875]]}, "definitions": "The barrier for holes is the channel's valence edge less the insulator's, and that for electrons is the insulator's conduction edge less the channel's. By our own rule, the glass's valence edge passes over one filled level for every 20 anions, which in oxides usually puts it 0.2 to 0.7 eV under the highest, and with nitrogen can put it further. Its conduction edge passes over up to as many empty levels that are spread over fewer than ten atoms.", "run_times": ["r²SCAN and HSE06 on the channel's crystal (8 atoms): 8 s on 16 vCPUs (Intel Xeon).", "melt, quench and vibrations of the glass with PET-MAD, 6 runs (110 atoms): 2,510 to 2,590 s each on 4 vCPUs (AMD EPYC).", "r²SCAN relaxation of the glass in the DFT code, 6 runs (110 atoms): 174 to 908 s each on 16 vCPUs (AMD EPYC, Intel Xeon).", "levels of the glass in the DFT code, once with HSE06 and twice with dielectric-dependent PBE0, 6 runs (110 atoms): 329 to 1,428 s each on 16 vCPUs (AMD EPYC).", "melt and quench of the insulator on the channel with PET-MAD, 10 runs (279 atoms): 670 to 2,472 s each on 16 vCPUs (AMD EPYC, Intel Xeon).", "r²SCAN relaxation of the stack in the DFT code, 10 runs (375 atoms): 186 to 394 s each on 16 vCPUs (AMD EPYC, Intel Xeon)."]}